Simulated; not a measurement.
{"formula": "LaFe2SnO6", "space_group": "P1", "property": "Mössbauer parameters", "of": {"nucleus": "119Sn"}, "method": {"name": "r²SCAN", "program": "dft", "known_error": "In our tests its isomer shifts missed 27 measured ones by 0.12 mm/s on average, and its splittings were typically a quarter off, and too large for tin(II)."}, "notes": ["The parameters are for atoms at rest. Velocities are for the γ ray of 23.87 keV. They are calculated without the U, on the structure and in the magnetic order that r²SCAN+U gave. The splitting has the sign of eQVzz, for the excited level's tabulated quadrupole moment Q of −132 mb (Stone, IAEA, INDC(NDS)-0833, 2021).", "The hyperfine field rests on the calculated magnetic order, leaves out its orbital and dipolar parts, and isn't given as a value. At Sb in Pd₂MnSb it was 15% too large (Phys. Rev. C 13, OSTI 7362589).", "The isomer shift is against CaSnO₃ or SnO₂, from the density at the nucleus by a straight line that is fitted to the measured shifts of 27 sites. How well it ranks similar crystals hasn't been tested.", "Spin–orbit coupling is left out, which can move the gradients at and beside Sn. In our tests it moved some heavy elements' by next to nothing, and Bi's in Bi₂Se₃ by over half.", "The gradients are those of the magnetic state, whose order, uneven filling of the orbitals or slight distortion can give a site a gradient or an asymmetry that the structure's symmetry forbids.", "The remaining notes are on the crystal's structure and ground state.", "In our tests on oxides, the gap in r²SCAN with a U missed measured ones by 0.5 eV on average, and was about as often too wide as too narrow.", "r²SCAN+U can choose the wrong magnetic order, or give one to a crystal that really has none."], "caution": "Some of these results are doubtful; see the notes after them.", "values": {"sites": {"Sn": {"isomer_shift_mm_per_s": 0.32, "quadrupole_splitting_mm_per_s": -0.32, "Vzz_1e21_V_per_m2": 3.78, "asymmetry": 0.2, "Vzz_axis": "at 63° to its shortest bond (to O)", "contact_hyperfine_field_T": null}}}, "structure": {"cell": {"a": 5.412, "b": 5.415, "c": 5.744, "alpha": 116.78, "beta": 91.15, "gamma": 119.84}, "sites": [["La", "1a", 0, 0, 0], ["Fe", "1a", 0.2243, 0.4511, 0.6675], ["Fe", "1a", 0.7428, 0.4782, 0.1989], ["Sn", "1a", 0.5261, 0.0558, 0.572], ["O", "1a", 0.1273, 0.5861, 0.397], ["O", "1a", 0.3912, 0.3307, 0.8762], ["O", "1a", 0.4425, 0.2806, 0.4021], ["O", "1a", 0.5481, 0.9327, 0.8683], ["O", "1a", 0.8255, 0.967, 0.4013], ["O", "1a", 0.9435, 0.4932, 0.8649]], "relaxed_in": "r²SCAN+U (U = 2.5 eV on Fe)", "starting_structure": "a calculated one from the Alexandria database"}, "ground_state": {"method": "r²SCAN+U", "program": "dft", "energy_above_hull_meV_per_atom": 86, "magnetic_order": "ferrimagnetic"}, "notes_on_the_results": {"notes": ["At Sn the calculation gives a contact hyperfine field of −9.0 T, counted as positive along the crystal's net spin moment.", "By Löwdin's projections, Sn's valence shell holds 0.87 s and 1.51 p electrons, of which the p orbital along the axis of Vzz holds 0.49 electrons, and the two across it 0.51 each on average. These counts move charge from anions to cations, so they compare only between sites with like neighbours, and to about 0.03 electron. In our tests an imbalance of under 0.2 electron followed the gradient poorly. In a few test crystals an s electron was worth about +3.6 mm/s of shift, and a p electron −0.4.", "By the DFT code in r²SCAN the crystal is a metal, with moments of up to 3.77 μB, so these values are of another state than the DFT code's in r²SCAN+U.", "The remaining notes are on the crystal's structure and ground state.", "The lowest calculated mixture of competing phases rests on the fitted energy of Fe, with which that metal's compounds are usually off by 0.1 eV for each of its atoms, and seldom by over 0.3. Alloys and other metal-rich compounds of Fe are left out in r²SCAN+U, and one of them might lower the mixture.", "The electrons with a U may settle in several states, and this is the lowest that a search found in this cell."]}, "run_times": {"this_property": ["r²SCAN single point (10 atoms, 100 k-points, spin-polarised): 66 s on 4 vCPUs (AMD EPYC).", "r²SCAN single point, 2 runs (10 atoms, 9×9×9 k-mesh, spin-polarised): 1.9 min each on 16 vCPUs (AMD EPYC).", "r²SCAN single point with electric field gradients, 2 runs (10 atoms, spin-polarised): 3.9 min (1,584 k-points) and 8.0 min (3,150 k-points) on 16 vCPUs (AMD EPYC).", "Together these used 4.2 vCPU-hours."]}}